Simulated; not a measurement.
{"formula": "C4H8Cl3MnN", "space_group": "Cmc2_1", "property": "magnetic ground state among collinear orders", "method": {"name": "r²SCAN+rVV10", "program": "dft", "known_error": "On insulators without a U in our tests, it told rightly whether a magnet has a net moment or is an antiferromagnet in 124 of 135, missed measured ordered moments by 0.4 μB on average, and gave an order to 9 of 22 that really have none. Its competing phases and elements may have used one too. Put on one zero, their energies agreed within 0.13 meV per atom in nine of ten, but about one magnetic run in fifty ended in another state."}, "notes": ["The moments are spins alone, and a site's is that within a sphere whose radius is about 0.4 of its atom's shortest bond.", "Without a U, the gap in r²SCAN+rVV10 of a compound with moments on an open d shell can be several times too narrow."], "caution": "Some of these results are doubtful; see the notes after them.", "structure": {"cell": {"a": 7.175, "b": 17.257, "c": 6.404}, "sites": [["N", "4a", 0, 0.1222, -0.0084], ["H", "4a", 0, 0.2449, 0.4052], ["H", "4a", 0, 0.3175, 0.0511], ["H", "8b", 0.1232, 0.1039, 0.2892], ["H", "8b", 0.1139, 0.0912, 0.9432], ["H", "8b", 0.1237, 0.2065, 0.7907], ["Mn", "4a", 0, 0.4981, 0.8763], ["C", "4a", 0, 0.1321, 0.2258], ["C", "4a", 0, 0.2015, 0.8894], ["C", "4a", 0, 0.2178, 0.2527], ["C", "4a", 0, 0.2553, 0.0715], ["Cl", "4a", 0, 0.3841, 0.6212], ["Cl", "8b", 0.2398, 0.4479, 0.1317]], "relaxed_in": "r²SCAN+rVV10", "starting_structure": "a measured one from the Crystallography Open Database"}, "values": {"magnetic_order": "antiferromagnetic", "kind_of_order_is_decided_in_this_method": true, "net_moment_μB_per_formula_unit": 0.0, "site_moments_μB": {"Mn": [4.41, -4.41]}, "list_of_orders": [{"order": "spins opposed in all of the Mn–Mn pairs at 3.22 Å, all at 7.16 Å and half at 9.33 Å", "energy_meV_per_magnetic_atom": -26}, {"order": "spins opposed in all of the Mn–Mn pairs at 3.22 Å, none at 7.16 Å and all at 9.33 Å", "energy_meV_per_magnetic_atom": -26}, {"order": "the ground state's order (spins opposed in all of the Mn–Mn pairs at 3.22 Å, none at 7.16 Å and none at 9.33 Å)", "energy_meV_per_magnetic_atom": -26}, {"order": "spins opposed in half of the Mn–Mn pairs at 3.22 Å, all at 7.16 Å and half at 9.33 Å", "energy_meV_per_magnetic_atom": -13.9}, {"order": "parallel spins", "energy_meV_per_magnetic_atom": 0}]}, "ground_state": {"method": "r²SCAN+rVV10", "program": "dft", "energy_above_hull_meV_per_atom": 133}, "notes_on_the_results": {"notes": ["By their coarse meshes of k-points, the list's energies can be several meV off.", "Spins are opposed in all of the Mn–Mn pairs at 3.20 Å. The spins form alternating (001) layers, 3.2 Å apart.", "This is the lowest state found from nine collinear starts. The list's distances and energies, per Mn, are from rougher runs with fewer k-points, on the structure relaxed from parallel spins. With the two compared states relaxed and with the full k-points, this state lies 27 meV per Mn below parallel spins. The order that is lowest in the list has no final run to set against this one, so the pattern of the opposed spins is in doubt. The list leaves out further states, from −13.6 up."]}}